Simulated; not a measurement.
{"formula": "Pb2MgTeO6", "space_group": "Fm-3m", "property": "surface energy and band edges", "of": {"face": "(1 1 1)", "termination": "half a plane of Mg, with PbO3 at 1.19 Å beneath it as cut"}, "method": {"name": "r²SCAN on a slab, with HSE06 for the band edges that are marked so", "program": "dft", "known_error": "In our tests on ten faces, ionisation energies were on average 0.4 eV off in HSE06 and 0.8 in r²SCAN, and up to 1.1 and 1.7 too low (MgO), and seven faces' affinities 0.3 and 0.4 eV off on average, and up to 0.9 and 1.2; the surface energy is untested."}, "notes": ["The band edges are the crystal's own, and leave out the face's states in the gap.", "The cut leaves half of one plane on each side, and a face that ends in a whole plane can have very different values.", "The cut breaks 21.7 Pb–O (2.82 Å) and 10.9 Mg–O (2.07 Å) bonds per nm², for the two new faces together.", "The slab is bare and stoichiometric. A learned potential (PET-OMat) chose its cut and starting positions, from which r²SCAN relaxed it, with its middle held. A reconstruction may have been missed.", "The remaining notes are on the crystal's structure and ground state.", "The gap in r²SCAN is typically 20 to 30% too narrow, by our tests.", "With spin–orbit coupling a gap in r²SCAN is usually too narrow, so it needn't be nearer the real one than the gap without."], "caution": "Some of these results are doubtful; see the notes after them.", "values": {"surface_energy_J_per_m2": 0.92, "ionisation_energy_eV": 5.45, "electron_affinity_eV": 2.09, "ionisation_energy_hse06_eV": 5.9, "electron_affinity_hse06_eV": 1.75, "gap_at_face_eV": 3.19, "filled_surface_states_above_valence_top_eV": 0.16, "tensile_surface_stress_averaged_over_directions_N_per_m": -1.6, "outer_atoms_move_out_from_slab_middle_A": {"Mg": -0.6}}, "structure": {"cell": {"a": 7.985}, "sites": [["Pb", "8c", 0.25, 0.25, 0.25], ["Mg", "4a", 0, 0, 0], ["Te", "4b", 0.5, 0.5, 0.5], ["O", "24e", 0.2595, 0, 0]], "relaxed_in": "r²SCAN", "starting_structure": "a measured one from the Crystallography Open Database", "slab": {"atoms": 100, "thickness_A": 23.1, "surface_cell": {"a": 5.65, "b": 9.78, "gamma": 90.0}}}, "ground_state": {"method": "r²SCAN", "program": "dft", "energy_above_hull_meV_per_atom": 6, "magnetic_order": "none"}, "notes_on_the_results": {"notes": ["Relaxed in a learned potential, the crystal itself gains a little by distorting, which may have lowered this surface energy by up to 0.06 J/m².", "The surface stress isn't converged with thickness: a thinner slab gives -1.3 N/m.", "The values leave out spin–orbit coupling, which takes the crystal's gap from 3.36 to 3.19 eV, and can move both band edges."]}, "run_times": {"this_property": ["The learned potential PET-OMat, first guess at the structure, which DFT may not use (10 atoms): 10 s on 4 vCPUs (AMD EPYC).", "The learned potential PET-OMat, screening and relaxations of candidate slabs, 3 runs (at most 128 atoms): from 2.1 min (1 face) to 9.8 min (8 faces) on 16 vCPUs (AMD EPYC), summing to 15 min.", "r²SCAN relaxation in a fixed cell, 6 runs (cell with vacuum): from 9 s (30 atoms, 9 k-points, 4 steps) to 72 s (100 atoms, 6 k-points, 10 steps) on 16 vCPUs, summing to 2.8 min.", "r²SCAN single point, 7 runs: from 7 s (10 atoms, 108 k-points) to 33 s (40 atoms, 12 k-points, cell with vacuum) on 4 vCPUs (AMD EPYC), summing to 2.3 min.", "r²SCAN single point, 5 runs (cell with vacuum): from 12 s (60 atoms, 6 k-points) to 44 s (100 atoms, 12 k-points) on 16 vCPUs (AMD EPYC), summing to 1.9 min.", "r²SCAN single point with band energies, 3 runs (cell with vacuum): from 33 s (50 atoms, 16 k-points, bands at 28 k-points) to 93 s (100 atoms, 12 k-points, bands at 18 k-points) on 16 vCPUs (AMD EPYC), summing to 2.7 min.", "r²SCAN single point with band energies (10 atoms, 4×4×4 k-mesh, bands at 1 k-point): 5 s on 4 vCPUs (AMD EPYC).", "HSE06 single point (10 atoms, 4×4×4 k-mesh): 7 s on 16 vCPUs (AMD EPYC).", "HSE06 single point, 3 runs (cell with vacuum): from 27 s (30 atoms, 9 k-points) to 1.7 min (60 atoms, 6 k-points) on 16 vCPUs (AMD EPYC), summing to 2.9 min.", "Together these used 7.0 vCPU-hours.", "These runs were for 3 cuts of its faces together."]}}